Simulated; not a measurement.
{"formula": "BaZnMnF6", "space_group": "P312", "property": "surface energy and band edges", "of": {"face": "(1 0 -1 0)", "terminations": ["2 F, with Mn at 0.22 Å beneath it as cut", "2 F, with Zn at 0.17 Å beneath it as cut"]}, "method": {"name": "r²SCAN+U (U = 1.7 eV on Mn) on a slab, with HSE06 for the band edges that are marked so", "program": "dft", "known_error": "Magnets with a gap are untested, and on ten faces of other crystals ionisation energies were on average 0.8 eV too low in r²SCAN and 0.4 eV off in HSE06, and up to 1.7 and 1.1 too low. No slab in those tests had a U."}, "notes": ["The slab was started in the crystal's magnetic order, and no other was tried at the face.", "The moments are sizes, for each element's outermost atoms, however deep those lie. Each is within a sphere whose radius is about 0.4 of its atom's shortest bond, so a change in that bond at the face changes the value by that alone.", "The cut breaks 6.6 Mn–F (2.12 Å) and 6.6 Zn–F (2.04 Å) bonds per nm², for the two new faces together.", "The slab's two sides differ, so its energy and stress are their means, and any pair of numbers is in the order of the terminations.", "With a U, the d or f electrons at a face may have several states, and no other was sought.", "The slab is bare and stoichiometric. A learned potential (PET-OMat) chose its cut and starting positions, from which r²SCAN+U relaxed it, with its middle held. A reconstruction may have been missed.", "The remaining notes are on the crystal's structure and ground state.", "In our tests on five chlorides and bromides, the gap in r²SCAN with a U was up to 1.5 eV too narrow. We have tested no fluoride, whose gap may be several eV too narrow.", "r²SCAN+U can choose the wrong magnetic order, or give one to a crystal that really has none."], "caution": "The crystal's structure or ground state is in some doubt; see the notes after the results.", "values": {"mean_surface_energy_J_per_m2": 0.63, "ionisation_energy_eV": [5.87, 6.14], "electron_affinity_eV": [2.29, 2.57], "ionisation_energy_hse06_eV": [6.6, 6.88], "electron_affinity_hse06_eV": [1.85, 2.13], "mean_tensile_surface_stress_averaged_over_directions_N_per_m": 0.2, "outer_atoms_move_out_from_slab_middle_A": [{"F": -0.04}, {"F": 0.03}], "moment_within_spheres_of_topmost_atoms_μB": [{"Mn": 3.96}, {"Mn": 4.24}], "their_moment_within_spheres_in_the_crystal_μB": [{"Mn": 4.26}, {"Mn": 4.26}]}, "structure": {"cell": {"a": 5.486, "c": 5.552}, "sites": [["Ba", "1a", 0, 0, 0], ["Zn", "1d", "1/3", "2/3", 0.5], ["Mn", "1f", "2/3", "1/3", 0.5], ["F", "6l", 0.0111, 0.3799, 0.293]], "relaxed_in": "r²SCAN+U (U = 1.7 eV on Mn)", "starting_structure": "a calculated one from the Alexandria database", "slab": {"atoms": 45, "thickness_A": 23.8, "surface_cell": {"a": 5.49, "b": 5.55, "gamma": 90.0}}}, "ground_state": {"method": "r²SCAN+U", "program": "dft", "energy_above_hull_meV_per_atom": 29, "magnetic_order": "ferromagnetic", "kind_of_order_is_decided_in_this_method": false}, "notes_on_the_results": {"notes": ["Another cut of this face gives 0.59 J/m², as the mean of its two sides.", "The remaining notes are on the crystal's structure and ground state.", "The magnetic order is undecided, since the lowest states are too close to rank with confidence.", "The gap depends on the order: in r²SCAN+U and on the same k-points, another state, with opposed spins and no net moment, has a gap that is 0.14 eV wider."]}, "run_times": {"this_property": ["The learned potential PET-OMat, first guess at the structure, which DFT may not use (9 atoms): 11 s on 4 vCPUs (Intel Xeon).", "The learned potential PET-OMat, screening and relaxations of candidate slabs, 3 runs (at most 96 atoms): from 74 s (1 face) to 5.1 min (12 faces) on 16 vCPUs, summing to 7.7 min.", "r²SCAN+U single point, 14 runs (spin-polarised, cell with vacuum): from 19 s (27 atoms, 12 k-points) to 2.4 min (45 atoms, 12 k-points) on 16 vCPUs (Intel Xeon), summing to 14 min.", "r²SCAN+U single point, 5 runs (spin-polarised): from 19 s (9 atoms, 108 k-points) to 59 s (18 atoms, 48 k-points) on 4 vCPUs (Intel Xeon), summing to 3.3 min.", "r²SCAN+U relaxation in a fixed cell, 8 runs (spin-polarised, cell with vacuum): from 34 s (45 atoms, 9 k-points, 5 steps) to 2.1 min (90 atoms, 6 k-points, 8 steps) on 16 vCPUs (Intel Xeon), summing to 8.9 min.", "r²SCAN+U single point with band energies, 4 runs (spin-polarised, cell with vacuum): from 96 s (54 atoms, 12 k-points, bands at 18 k-points) to 3.4 min (90 atoms, 8 k-points, bands at 22 k-points) on 16 vCPUs (Intel Xeon), summing to 10 min.", "r²SCAN+U single point with band energies (9 atoms, 4×4×4 k-mesh, bands at 1 k-point, spin-polarised): 14 s on 4 vCPUs (Intel Xeon).", "HSE06 single point with band energies (9 atoms, 4×4×4 k-mesh, bands at 2 k-points, spin-polarised): 57 s on 16 vCPUs (AMD EPYC).", "HSE06 single point, 4 runs (spin-polarised, cell with vacuum): from 83 s (27 atoms, 6 k-points) to 5.1 min (54 atoms, 6 k-points) on 16 vCPUs (Intel Xeon), summing to 12 min.", "Together these used 14 vCPU-hours.", "These runs were for 4 cuts of its faces together."]}}